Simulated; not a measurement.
{"formula": "Na2CdF4", "space_group": "Pbam", "property": "electric field gradients and quadrupole couplings", "method": {"name": "r²SCAN", "program": "dft", "known_error": "In our tests on 74 crystals, 83 quadrupole couplings of various elements lay typically 10% from the measured ones, and within 25% four times in five, though small ones can be far off."}, "notes": ["The gradients are for atoms at rest. Vzz is the tensor's principal value of largest size. A coupling is the size of eQVzz/h, for the isotope's tabulated quadrupole moment Q (Stone, IAEA, INDC(NDS)-0833, 2021). A site's number counts its element's sites in the structure's order.", "The remaining notes are on the crystal's structure and ground state.", "The gap of a halide in r²SCAN is typically 25 to 35% too narrow, by our tests."], "values": {"sites": {"Na": {"Vzz_1e21_V_per_m2": 0.55, "asymmetry": 0.77, "Vzz_axis": "along b", "isotope": "23Na", "quadrupole_coupling_size_MHz": 1.39, "highest_NQR_line_MHz": 0.762}, "Cd": {"Vzz_1e21_V_per_m2": 5.23, "asymmetry": 0.69}, "F1": {"Vzz_1e21_V_per_m2": -3.7, "asymmetry": 0.4}, "F2": {"Vzz_1e21_V_per_m2": 3.74, "asymmetry": 0.27}}}, "structure": {"cell": {"a": 5.715, "b": 9.761, "c": 3.367}, "sites": [["Na", "4g", 0.0652, 0.3187, 0], ["Cd", "2b", 0, 0, 0.5], ["F", "4g", 0.2502, 0.54, 0], ["F", "4h", 0.1512, 0.7924, 0.5]], "relaxed_in": "r²SCAN", "starting_structure": "a calculated one, made by putting other elements into a structure from the Materials Project or the Crystallography Open Database and relaxing it with the learned potential PET-OMat"}, "ground_state": {"method": "r²SCAN", "program": "dft", "energy_above_hull_meV_per_atom": 15, "magnetic_order": "none"}, "run_times": {"this_property": ["r²SCAN single point with electric field gradients (14 atoms, 210 k-points): 18 s on 4 vCPUs (Intel Xeon)."]}}